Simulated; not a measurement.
{"series": "The resistance of the (31-42) twin boundary in hcp conductors", "what_changes": "the conductor, and with it any crystal structure and the boundary's lowest form, such as which element lies on its plane", "about": "These values are gathered from the members' own records, and the series may have further members that aren't given here. A pair of members is compared in the methods that have both. The methods disagree on it if two put it in opposite orders, each by more than any stated margin, and it's otherwise too close to tell if one is within that margin. Signs are counted likewise. A percentage is null where the mean size is within the margin. Agreement between methods doesn't show that they're right.", "quantities": [{"quantity": "the specific resistance at 300 K, in fΩ m²", "methods_and_checks": [{"for": ["Co (hcp)"], "about": "The resistance leaves out the perfect crystals' ballistic one. In a magnet each spin's resistance is found alone, and the two are combined in parallel. This method missed its lab check. As a share of what measured polycrystals show for each boundary crossed, which is itself uncertain by up to twofold, the median resistance of clean coincidence boundaries was about 90% in Al, 20% in Cu and 20% in Ni. Against less certain measurements it was about 50% in Au and 80% in Mo. Aluminium's coherent twin resisted 9 times as much as in its one measurement, in each of two programs. Earlier studies by this method missed too, as real boundaries in bulk metals resisted more than the calculated ones."}, {"for": ["Hf (hcp)", "Os (hcp)", "Re (hcp)"], "about": "Landauer transmission from plane-wave DFT, in r²SCAN, PBEsol, LAK (the meta-GGA of Lebeda, Aschebrock and Kümmel) and PBEsol+SOC (with spin–orbit coupling), across one flat, ordered boundary that r²SCAN relaxed from potentials' proposals. The resistance leaves out the perfect crystals' ballistic one. This method missed its lab check. As a share of what measured polycrystals show for each boundary crossed, which is itself uncertain by up to twofold, the median resistance of clean coincidence boundaries was about 90% in Al, 20% in Cu and 20% in Ni. Against less certain measurements it was about 50% in Au and 80% in Mo. Aluminium's coherent twin resisted 9 times as much as in its one measurement, in each of two programs. Earlier studies by this method missed too, as real boundaries in bulk metals resisted more than the calculated ones."}, {"for": ["Ru (hcp)", "Zr (hcp)"], "about": "Landauer transmission from plane-wave DFT, in r²SCAN, PBEsol and LAK (the meta-GGA of Lebeda, Aschebrock and Kümmel), across one flat, ordered boundary that r²SCAN relaxed from potentials' proposals. The resistance leaves out the perfect crystals' ballistic one. This method missed its lab check. As a share of what measured polycrystals show for each boundary crossed, which is itself uncertain by up to twofold, the median resistance of clean coincidence boundaries was about 90% in Al, 20% in Cu and 20% in Ni. Against less certain measurements it was about 50% in Au and 80% in Mo. Aluminium's coherent twin resisted 9 times as much as in its one measurement, in each of two programs. Earlier studies by this method missed too, as real boundaries in bulk metals resisted more than the calculated ones."}, {"for": ["Ti (hcp)"], "about": "Landauer transmission from plane-wave DFT, in r²SCAN, PBEsol and LDA, across one flat, ordered boundary that r²SCAN relaxed from potentials' proposals. The resistance leaves out the perfect crystals' ballistic one. This method missed its lab check. As a share of what measured polycrystals show for each boundary crossed, which is itself uncertain by up to twofold, the median resistance of clean coincidence boundaries was about 90% in Al, 20% in Cu and 20% in Ni. Against less certain measurements it was about 50% in Au and 80% in Mo. Aluminium's coherent twin resisted 9 times as much as in its one measurement, in each of two programs. Earlier studies by this method missed too, as real boundaries in bulk metals resisted more than the calculated ones."}], "members": [{"member": "Co (hcp)"}, {"member": "Hf (hcp)", "note": "The bicrystal in which it was searched was distorted even in its grains' middles, so thicker grains may have another form.", "r²SCAN": 3.09, "PBEsol": 2.81, "LAK": 3.32, "PBEsol+SOC": 2.82}, {"member": "Os (hcp)", "r²SCAN": 1.39, "PBEsol": 1.35, "LAK": 1.53, "PBEsol+SOC": 1.38}, {"member": "Re (hcp)", "note": "In the transmission's longer slab r²SCAN leaves a force of 0.12 eV/Å on a relaxed atom.", "r²SCAN": 1.71, "PBEsol": 1.61, "LAK": 1.95, "PBEsol+SOC": 1.86}, {"member": "Ru (hcp)", "r²SCAN": 0.841, "PBEsol": 0.844, "LAK": 0.847}, {"member": "Ti (hcp)", "note": "The bicrystal in which it was searched was distorted even in its grains' middles, so thicker grains may have another form. In PBEsol and LDA: the program warned of lost moment.", "r²SCAN": 3.09, "PBEsol": 2.59, "LDA": 2.52}, {"member": "Zr (hcp)", "note": "The bicrystal in which it was searched was distorted even in its grains' middles, so thicker grains may have another form.", "r²SCAN": 3.02, "PBEsol": 2.89, "LAK": 3.26}]}]}